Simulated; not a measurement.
{"material": "SrTl2", "space_group": "P6_3/mmc (194)", "method": "Plane-wave PAW DFT in our DFT code, on a perfect, fully ordered crystal, which may really be disordered, or stable only at another pressure or temperature. The main method, r²SCAN, relaxed it at 0 K within its space group, and searched its primitive cell for a lower electronic or magnetic state. Its Fermi surface is in r²SCAN, PBEsol, LAK (the meta-GGA of Lebeda, Aschebrock and Kümmel), HSE06 and r²SCAN with spin–orbit coupling, all from that structure and any moments, with no further search. Spin–orbit coupling is left out unless it's named. The interpolated bands were cut into sheets at a row of energies, for a thermal mean at 295 K, and Chambers's formula was summed over the electrons' semiclassical orbits on them, without magnetic breakdown. Except in any section on phonons, the scattering isn't calculated. Every state is assumed to have either the same mean free path λ or the same relaxation time, whose size then cancels from the weak-field Hall coefficient. In r²SCAN, PBEsol, LAK and HSE06 the sheets are the program's coarser ones, since the run with the usual ones failed. The Hall tensors for assumed scattering in r²SCAN, PBEsol, LAK and HSE06, at 295 K, and any bands' parts of them, come instead from further runs, in which our own code summed the weak-field limit of Chambers's formula over the sheets' triangles, with no orbits. Those sheets were cut at the usual accuracy, though in r²SCAN, PBEsol, LAK and HSE06 without the program's optional refinement.", "definitions": "The Hall tensor R is that of E = (R B) × J, and is negative for electrons. Its mean is a third of its trace. The Hall density is 1/|eR|, from that mean, and counts the carriers only for a single round pocket. ρλ is the resistivity times an equal path, and its mean is that of the mean conductivity. The Hall mobility is the size of the mean R over the mean resistivity, so in an anisotropic metal it mixes directions. It's left out where the anisotropy is extreme, or puts it above the mobility for every choice of axes. The ballistic conductance is per area of the named plane. x lies along a, y in the plane of a and b, and z at right angles to both.", "tests": "Our tests, as shares of a Hall tensor's largest component (or of 0.5e-10 m³/C, if that is more), for assumed scattering: in the main method, finer meshes and sheets moved about 4,000 metals' tensors at 0 K by a median 0.3%, about one in 100 by over 10%, and the worst by 56%. Our own sum over the triangles stands in for the orbits where the usual sheets failed, where ρλ differs over tenfold between directions, or where the tensors at 0 and 295 K lie very far apart. In PBEsol, VASP with BoltzTraP2 repeated 131 cells of up to 8 atoms within a median 2.5% for equal paths and 5% for equal times, though a tenth were over about 20% off, and the worst 73%. The finer settings moved the mean transverse magnetoresistance at 100 T nm by a median 0.3% of itself and up to 20%, where it's over 0.001%. HSE06's k-mesh is twice as coarse as the others', and neither it nor the phonons' meshes were tested.", "lab_check": "Our Hall coefficients missed their lab check, which was fixed beforehand for equal paths. In 15 nonmagnetic compounds at room temperature, two of them silicides and none an aluminide, the main method's differed from the measured ones by a median 59%, with one sign wrong, and 5 of 14 elements' signs were wrong too. For equal times the compounds' differed by 57%, with no sign wrong. With the phonons' own scattering they differed by 39%, with no sign wrong, in the 14 that gave a value. Most of the measurements are of films or were read off figures, and three doubtful ones were left out. Other studies of three of our worst misses, which we looked for only afterwards, differ from those used by up to tenfold and lie nearer to ours, so these figures may overstate our errors up to twofold.", "series": ["The Sr–Tl system: Hall coefficients"], "with_the_phonons'_scattering": "Its phonons weren't calculated, so its stability is unchecked too.", "Hall_coefficient_at_295_K_for_assumed_scattering_1e-10_m3_C": {"r²SCAN": {"equal_mean_free_paths": {"field along a": -36.0, "field along c": -12.3, "mean": -28.1}, "equal_relaxation_times": {"field along a": -27.7, "field along c": -24.8, "mean": -26.8}}, "PBEsol": {"equal_mean_free_paths": {"field along a": -24.0, "field along c": -11.7, "mean": -19.9}, "equal_relaxation_times": {"field along a": -24.0, "field along c": -18.0, "mean": -22.0}}, "LAK": {"equal_mean_free_paths": {"field along a": -44.3, "field along c": -7.84, "mean": -32.1}, "equal_relaxation_times": {"field along a": -32.6, "field along c": -24.1, "mean": -29.8}}, "HSE06": {"equal_mean_free_paths": {"field along a": -36.3, "field along c": -15.0, "mean": -29.2}, "equal_relaxation_times": {"field along a": -29.3, "field along c": -26.5, "mean": -28.4}}, "r²SCAN with spin–orbit coupling": {"equal_mean_free_paths": {"field along a": -49.7, "field along c": -31.7, "mean": -43.7}, "equal_relaxation_times": {"field along a": -47.0, "field along c": -37.2, "mean": -43.7}}}, "its_mean_for_equal_paths": {"sign": "All 5 methods with a value have it negative, though they share that assumption.", "range_across_methods_1e-10_m3_C": 23.8, "as_percent_of_their_mean_size": 78.0}, "from_that_mean": {"r²SCAN": {"sign": "as of electrons", "Hall_density_1e22_per_cm3": 0.222, "Hall_density_per_atom": 0.07, "Hall_mobility_for_each_nm_of_path_cm2_V_s": 6.08}, "PBEsol": {"sign": "as of electrons", "Hall_density_1e22_per_cm3": 0.314, "Hall_density_per_atom": 0.099, "Hall_mobility_for_each_nm_of_path_cm2_V_s": 5.58}, "LAK": {"sign": "as of electrons", "Hall_density_1e22_per_cm3": 0.194, "Hall_density_per_atom": 0.0613, "Hall_mobility_for_each_nm_of_path_cm2_V_s": 6.18}, "HSE06": {"sign": "as of electrons", "Hall_density_1e22_per_cm3": 0.214, "Hall_density_per_atom": 0.0675, "Hall_mobility_for_each_nm_of_path_cm2_V_s": 6.45}, "r²SCAN with spin–orbit coupling": {"sign": "as of electrons", "Hall_density_1e22_per_cm3": 0.143, "Hall_density_per_atom": 0.045, "Hall_mobility_for_each_nm_of_path_cm2_V_s": 7.67}}, "by_band_in_r²SCAN_for_equal_paths": {"about": "The bands near the Fermi level, upwards in energy, but for those with next to no part. Two that a screw axis sticks together on a face of the zone count as one.", "bands": [{"percent_of_the_conductivity": 40.7, "part_of_the_mean_Hall_coefficient_1e-10_m3_C": 13.5}, {"percent_of_the_conductivity": 59.3, "part_of_the_mean_Hall_coefficient_1e-10_m3_C": -41.6}]}, "magnetoresistance": {"about": "The rise of the resistivity in a field, in % and to no finer than 0.001, for equal paths. It depends only on the field times the path. A mean is over fields and currents along x, y and z. These values have no lab check.", "transverse_mean": {"r²SCAN": {"100 T nm": 4.6, "1000 T nm": 140.0}, "PBEsol": {"100 T nm": 3.9, "1000 T nm": 110.0}, "LAK": {"100 T nm": 5.3, "1000 T nm": 150.0}, "HSE06": {"100 T nm": 4.5, "1000 T nm": 130.0}, "r²SCAN with spin–orbit coupling": {"100 T nm": 3.0, "1000 T nm": 130.0}}, "longitudinal_mean": {"r²SCAN": {"100 T nm": 2.0, "1000 T nm": 25.0}, "PBEsol": {"100 T nm": 1.6, "1000 T nm": 22.0}, "LAK": {"100 T nm": 2.3, "1000 T nm": 25.0}, "HSE06": {"100 T nm": 1.9, "1000 T nm": 24.0}, "r²SCAN with spin–orbit coupling": {"100 T nm": 0.86, "1000 T nm": 17.0}}, "in_r²SCAN_at_100_T_nm": {"field along x": {"current along x": 2.7, "current along y": 6.2, "current along z": 4.7}, "field along y": {"current along x": 6.1, "current along y": 2.8, "current along z": 4.7}, "field along z": {"current along x": 2.9, "current along y": 2.9, "current along z": 0.49}}}, "Fermi_surface": {"r²SCAN": {"rho_lambda_1e-16_ohm_m2": {"along a": 45.4, "along c": 48.1, "mean": 46.3}, "mean_speed_1e5_m_s": 6.58, "ballistic_conductance_1e15_S_m2": {"(0001)": 0.152, "(10-10)": 0.162, "(11-20)": 0.164, "(10-11)": 0.162}}, "PBEsol": {"rho_lambda_1e-16_ohm_m2": {"along a": 35.6, "along c": 35.8, "mean": 35.7}, "mean_speed_1e5_m_s": 6.6, "ballistic_conductance_1e15_S_m2": {"(0001)": 0.203, "(10-10)": 0.207, "(11-20)": 0.21, "(10-11)": 0.21}}, "LAK": {"rho_lambda_1e-16_ohm_m2": {"along a": 49.5, "along c": 57.7, "mean": 52.0}, "mean_speed_1e5_m_s": 6.46, "ballistic_conductance_1e15_S_m2": {"(0001)": 0.131, "(10-10)": 0.147, "(11-20)": 0.149, "(10-11)": 0.145}}, "HSE06": {"rho_lambda_1e-16_ohm_m2": {"along a": 44.2, "along c": 47.3, "mean": 45.2}, "mean_speed_1e5_m_s": 7.14, "ballistic_conductance_1e15_S_m2": {"(0001)": 0.156, "(10-10)": 0.166, "(11-20)": 0.168, "(10-11)": 0.167}}, "r²SCAN with spin–orbit coupling": {"rho_lambda_1e-16_ohm_m2": {"along a": 55.5, "along c": 60.1, "mean": 57.0}, "mean_speed_1e5_m_s": 5.11, "ballistic_conductance_1e15_S_m2": {"(0001)": 0.119, "(10-10)": 0.132, "(11-20)": 0.133, "(10-11)": 0.133}}}, "at_0_K": {"Hall_coefficient_1e-10_m3_C": {"r²SCAN": {"equal_mean_free_paths": {"field along a": -36.1, "field along c": -14.6, "mean": -29.0}, "equal_relaxation_times": {"field along a": -28.7, "field along c": -25.4, "mean": -27.6}}, "LAK": {"equal_mean_free_paths": {"field along a": -43.3, "field along c": -9.4, "mean": -32.0}, "equal_relaxation_times": {"field along a": -33.9, "field along c": -23.2, "mean": -30.3}}, "HSE06": {"equal_mean_free_paths": {"field along a": -36.7, "field along c": -17.0, "mean": -30.1}, "equal_relaxation_times": {"field along a": -30.1, "field along c": -27.1, "mean": -29.1}}, "r²SCAN with spin–orbit coupling": {"equal_mean_free_paths": {"field along a": -56.4, "field along c": -32.4, "mean": -48.4}, "equal_relaxation_times": {"field along a": -51.2, "field along c": -38.6, "mean": -47.0}}}, "largest_change_of_a_component_with_finer_meshes_and_sheets_in_r²SCAN": {"equal_mean_free_paths": {"1e-10_m3_C": 0.024, "percent_of_the_largest_component": 0.1}, "equal_relaxation_times": {"1e-10_m3_C": 0.036, "percent_of_the_largest_component": 0.1}}}, "copper_calculated_likewise": {"Hall_coefficient_at_295_K_1e-10_m3_C": {"with_the_phonons'_scattering": {"r²SCAN": -0.399, "PBEsol": -0.389, "RPBE": -0.477}, "equal_mean_free_paths": {"r²SCAN": -0.357, "PBEsol": -0.358, "LAK": -0.35, "HSE06": -0.375}, "equal_relaxation_times": {"r²SCAN": -0.452, "PBEsol": -0.453, "LAK": -0.444, "HSE06": -0.472}}, "transverse_magnetoresistance_at_100_T_nm_percent": {"r²SCAN": 0.027, "PBEsol": 0.027, "LAK": 0.027, "HSE06": 0.028}}, "structure_in_r²SCAN": {"conventional_cell": {"lengths_A": [5.1234, 5.1234, 8.3247], "angles_deg": [90.0, 90.0, 120.0]}, "primitive_vectors_A": [[5.1234, 0.0, 0.0], [-2.5617, 4.437, 0.0], [0.0, 0.0, 8.3247]], "fractional_sites": [["Sr", 0.0, 0.0, 0.25], ["Sr", 0.0, 0.0, 0.75], ["Tl", 0.3333, 0.6667, 0.0493], ["Tl", 0.6667, 0.3333, 0.5493], ["Tl", 0.6667, 0.3333, 0.9507], ["Tl", 0.3333, 0.6667, 0.4507]]}, "run_times": ["r²SCAN relaxation of the crystal, with a search for lower electronic states, in our DFT code (6 atoms): 36 s on 32 vCPUs (AMD EPYC).", "r²SCAN Fermi sheets at 295 K, with their orbits in a magnetic field, in our DFT code, in which at least one calculation stopped for want of memory: 32 s on 16 vCPUs (AMD EPYC).", "r²SCAN Fermi sheets at 295 K, with their orbits in a magnetic field, in our DFT code (6 atoms): 46 s on 16 vCPUs (AMD EPYC).", "r²SCAN Fermi sheets at 0 K, with their orbits in a magnetic field, in our DFT code, 2 runs (6 atoms): 38 to 41 s each on 16 vCPUs (AMD EPYC, Intel Xeon).", "PBEsol Fermi sheets at 295 K, with their orbits in a magnetic field, in our DFT code, in which at least one calculation stopped for want of memory: 40 s on 16 vCPUs (Intel Xeon).", "PBEsol Fermi sheets at 295 K, with their orbits in a magnetic field, in our DFT code (6 atoms): 63 s on 16 vCPUs (Intel Xeon).", "LAK Fermi sheets at 295 K, with their orbits in a magnetic field, in our DFT code, in which at least one calculation stopped for want of memory: 60 s on 16 vCPUs (AMD EPYC 9755).", "LAK Fermi sheets at 295 K, with their orbits in a magnetic field, in our DFT code (6 atoms): 76 s on 16 vCPUs (Intel Xeon).", "LAK Fermi sheets at 0 K, with their orbits in a magnetic field, in our DFT code (6 atoms): 37 s on 16 vCPUs (AMD EPYC).", "HSE06 Fermi sheets at 295 K, with their orbits in a magnetic field, in our DFT code, in which at least one calculation stopped for want of memory: 33 s on 16 vCPUs (AMD EPYC).", "HSE06 Fermi sheets at 295 K, with their orbits in a magnetic field, in our DFT code (6 atoms): 169 s on 16 vCPUs (Intel Xeon).", "HSE06 Fermi sheets at 0 K, with their orbits in a magnetic field, in our DFT code (6 atoms): 54 s on 16 vCPUs (Intel Xeon).", "r²SCAN with spin–orbit coupling Fermi sheets at 295 K, with their orbits in a magnetic field, in our DFT code (6 atoms): 226 s on 16 vCPUs (Intel Xeon).", "r²SCAN with spin–orbit coupling Fermi sheets at 0 K, with their orbits in a magnetic field, in our DFT code (6 atoms): 26 s on 16 vCPUs (AMD EPYC).", "r²SCAN Fermi sheets at 295 K, for the sum over their triangles, in our DFT code (6 atoms): 21 s on 16 vCPUs (AMD EPYC).", "PBEsol Fermi sheets at 295 K, for the sum over their triangles, in our DFT code (6 atoms): 22 s on 16 vCPUs (Intel Xeon).", "LAK Fermi sheets at 295 K, for the sum over their triangles, in our DFT code (6 atoms): 26 s on 16 vCPUs (AMD EPYC).", "HSE06 Fermi sheets at 295 K, for the sum over their triangles, in our DFT code (6 atoms): 37 s on 16 vCPUs (Intel Xeon)."]}